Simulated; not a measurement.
{"formula": "C9H8N4O2S", "space_group": "P-1", "property": "relaxed structure and formation energy", "method": {"name": "r²SCAN+rVV10", "program": "dft", "known_error": "On molecular and organic crystals with hydrogen in our tests, none with a Hubbard U, it put 14 formation energies 0.1 eV per atom below their measured enthalpies, and made volumes 5% too small, on average. Its competing phases and elements may have used any of our builds. Put on one zero, their energies agreed within 0.13 meV per atom in nine of ten, but about one magnetic run in fifty ended in another state."}, "notes": ["The hull is built from a list of measured and predicted phases of these elements, in the same method. Most of those were relaxed by a learned potential and then loosely by DFT, which in a few left the potential's cell as it was.", "The formation energy leaves out zero-point energy, which matters with so much hydrogen, and in our tests those of compounds rich in N–H bonds lay 0.06 to 0.19 eV per atom below their measured enthalpies.", "The cohesive energy is relative to free atoms, and not to free molecules.", "An organic compound can lie far above the hull and still keep, since its bonds change only over high barriers.", "The groups are judged by their atoms' distances, and leave out bonds to metals.", "A label such as C1 counts that element's sites, in the structure's order.", "The formation energy is relative to graphite, H₂ molecules, O₂ molecules, N₂ molecules and orthorhombic S₈.", "Our list of phases has no other structure of this formula, so none was compared."], "caution": "Some of these results are doubtful; see the notes after them.", "values": {"formation_energy_eV_per_atom": -0.031, "energy_above_hull_meV_per_atom": 354, "cohesive_energy_eV_per_atom": 4.87, "band_gap_eV": 1.69, "gap_is_direct": true, "least_direct_gap_eV": 1.69, "density_g_per_cm3": 1.67, "volume_Å3_per_atom": 9.78, "magnetic_order": "none", "covalent_groups_of_non_metals_per_formula_unit": {"C9H8N4O2S": 1}, "dimensions_of_bonding": 0, "is_polar": false, "nearest_neighbours_Å": {"H–N": 1.01, "C–H": 1.08, "O–N": 1.23, "C–N": 1.3, "C–C": 1.39, "C–S": 1.74}, "neighbours": {"C1, C3, C6 and C7": "1 H at 1.08 to 1.09 Å and 2 C at 1.39 to 1.40 Å (C–C–C 118 to 121°)", "C2": "2 C at 1.39 Å and 1 N at 1.46 Å", "C4": "3 C (1 at 1.39, 1 at 1.40 and 1 at 1.51 Å)", "C5": "2 H at 1.09 Å (108° apart) and 2 C at 1.50 and 1.51 Å (C–C–C 112°)", "C8": "2 N at 1.32 and 1.33 Å (125° apart) and 1 S at 1.74 Å", "C9": "1 N at 1.30 Å, 1 C at 1.50 Å (N–C–C 125°) and 1 S at 1.74 Å", "H1, H2, H4, H5, H7 and H8": "1 C at 1.08 to 1.09 Å", "H3": "1 N at 1.03 Å, facing 1 N at 1.94 Å (N–H···N 176°)", "H6": "1 N at 1.01 Å, facing 1 N at 2.14 Å (N–H···N 152°)", "O1 and O2": "1 N at 1.23 Å", "N1": "2 H at 1.01 and 1.03 Å (122° apart) and 1 C at 1.33 Å", "N2": "2 O at 1.23 Å (124° apart) and 1 C at 1.46 Å", "N3 and N4": "1 C at 1.30 to 1.32 Å and 1 N at 1.37 Å (C–N–N 113 to 114°)", "S": "2 C at 1.74 Å (87° apart)"}, "lowest_mixture_of_other_formulas": [{"formula": "NH4CH2O2N", "space_group": "Ibam", "share_of_atoms": 0.458, "formation_energy_eV_per_atom": -0.731, "structure_is_from": "the Materials Project"}, {"formula": "C", "share_of_atoms": 0.325}, {"formula": "(NH4)2S5", "space_group": "P2_1/c", "share_of_atoms": 0.125, "formation_energy_eV_per_atom": -0.3, "structure_is_from": "the Materials Project"}, {"formula": "N2", "space_group": "P4_2/mnm", "share_of_atoms": 0.05, "formation_energy_eV_per_atom": -0.047, "structure_is_from": "the Materials Project"}, {"formula": "C3H6N6", "space_group": "P2_1/c", "share_of_atoms": 0.042, "formation_energy_eV_per_atom": -0.23}], "energy_above_that_mixture_meV_per_atom": 354}, "measured": ["Measured at 120 K: a = 5.088 Å, b = 5.621 Å, c = 17.803 Å, α = 80.98°, β = 85.68° and γ = 79.85° (Carvalho et al., Acta Crystallographica E, 2009; COD 2224361). The relaxed volume is 5.1% smaller. In the measured cell, the relaxed fractional coordinates put every atom but H within 0.16 Å of its measured place, and every H within 0.25 Å. A measured place of H is often rough, above all where it was found with X-rays, which hardly see H and put it too near the atom that it is bonded to.", "Measured: volume 10.30 Å³/atom (120 K, diffraction)."], "structure": {"cell": {"a": 4.974, "b": 5.54, "c": 17.589, "alpha": 81, "beta": 85.32, "gamma": 79.02}, "sites": [["C", "2i", 0.065, 0.0443, 0.2169], ["C", "2i", 0.0841, 0.205, 0.1483], ["C", "2i", 0.0568, 0.8045, 0.9158], ["C", "2i", 0.1037, 0.1317, 0.778], ["C", "2i", 0.138, 0.3029, 0.7036], ["C", "2i", 0.2225, 0.982, 0.9102], ["C", "2i", 0.2473, 0.1432, 0.842], ["C", "2i", 0.3297, 0.0825, 0.4249], ["C", "2i", 0.3561, 0.1857, 0.65], ["H", "2i", 0.0573, 0.6451, 0.3246], ["H", "2i", 0.0389, 0.6767, 0.9682], ["H", "2i", 0.0267, 0.2301, 0.4991], ["H", "2i", 0.1822, 0.0575, 0.2649], ["H", "2i", 0.198, 0.4724, 0.7152], ["H", "2i", 0.253, 0.428, 0.4535], ["H", "2i", 0.3344, -0.0066, 0.9595], ["H", "2i", 0.379, 0.2804, 0.8383], ["O", "2i", 0.2926, 0.5203, 0.0816], ["O", "2i", 0.3712, 0.4047, 0.2023], ["N", "2i", 0.1828, 0.2662, 0.4596], ["N", "2i", 0.2613, 0.3895, 0.1436], ["N", "2i", 0.2717, 0.8568, 0.4305], ["N", "2i", 0.4523, 0.707, 0.3873], ["S", "2i", 0.38, 0.8795, 0.6346]], "relaxed_in": "r²SCAN+rVV10", "before_relaxation": {"source": "a measured one from the Crystallography Open Database", "space_group": "P-1", "cell": {"a": 5.088, "b": 5.621, "c": 17.803, "alpha": 80.98, "beta": 85.68, "gamma": 79.85}, "sites": [["C", "2i", 0.043, 0.0418, 0.2178], ["C", "2i", 0.0634, 0.1954, 0.1492], ["C", "2i", 0.0726, 0.8188, 0.9141], ["C", "2i", 0.1235, 0.1329, 0.776], ["C", "2i", 0.1583, 0.2978, 0.7012], ["C", "2i", 0.236, 0.9947, 0.9075], ["C", "2i", 0.2626, 0.1498, 0.8394], ["C", "2i", 0.3246, 0.0823, 0.4243], ["C", "2i", 0.3731, 0.181, 0.6492], ["H", "2i", 0.0131, 0.6631, 0.3246], ["H", "2i", 0.0545, 0.7117, 0.9604], ["H", "2i", 0.0555, 0.2348, 0.4927], ["H", "2i", 0.1411, 0.0558, 0.2597], ["H", "2i", 0.2049, 0.4528, 0.7116], ["H", "2i", 0.2448, 0.4041, 0.4515], ["H", "2i", 0.3309, 0.0096, 0.95], ["H", "2i", 0.3766, 0.2684, 0.8358], ["O", "2i", 0.2766, 0.5019, 0.0812], ["O", "2i", 0.342, 0.4034, 0.2016], ["N", "2i", 0.1847, 0.2644, 0.4586], ["N", "2i", 0.2396, 0.3796, 0.1436], ["N", "2i", 0.2635, 0.8607, 0.431], ["N", "2i", 0.4409, 0.711, 0.3878], ["S", "2i", 0.3935, 0.879, 0.6347]]}}, "notes_on_the_results": {"notes": ["DFT reaches this structure both by itself and after a learned potential has taken the relaxation's first steps. No distortion of lower symmetry was looked for, except any that an order of spins or orbitals brings, so the crystal may be unstable against one.", "Its volume ends 5% smaller than in the measured structure from which it began. The calculation leaves out thermal and zero-point expansion.", "The strongest bonds, judged by their lengths, form separate C₉H₈O₂N₄S groups, and the shortest contact between those is H–N at 1.94 Å. Between atoms other than H it is N–N at 2.96 Å.", "No moments survive from a start with parallel spins.", "The band gap is direct, at the zone-boundary point k = (0.5, 0.5, 0). The valence bands are as high at the zone-boundary point k = (0.5, 0.5, 0.5), to within 0.01 eV. Here k is in the reciprocal axes of the conventional cell.", "In our tests on crystals of molecules, so narrow a gap in r²SCAN+rVV10 was typically 25 to 40% narrower than HSE06's, which may itself be too narrow."]}, "run_times": {"relaxation_and_ground_state": ["The learned potential PET-MAD, first guess at the structure, which DFT may not use (48 atoms): 34 s on 4 vCPUs (AMD EPYC).", "r²SCAN+rVV10 single point, 2 runs (48 atoms, 24 k-points, spin-polarised): 12 to 13 s each on 16 vCPUs (AMD EPYC).", "r²SCAN+rVV10 relaxation, 5 runs (48 atoms): from 10 s (16 k-points, 3 steps) to 40 s (24 k-points, 13 steps) on 16 vCPUs (AMD EPYC), summing to 1.7 min.", "r²SCAN+rVV10 single point with band energies, 2 runs (48 atoms, 24 k-points): 15 s (bands at 31 k-points) and 21 s (bands at 97 k-points) on 16 vCPUs (AMD EPYC).", "Together these used 46 vCPU-minutes."]}}